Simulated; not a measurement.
{"formula": "HfTi2Mn9", "space_group": "C2/m", "property": "Bader charges", "method": {"name": "r²SCAN, with Bader's analysis of the density", "program": "our DFT code", "known_error": "In our tests on over 100 crystals, our DFT code's and VASP's mean charges of an element differed by 0.01 e in the median, and by about 0.3 e at most, in perchlorates, where our DFT code's match a calculation with all the electrons."}, "notes": ["Sites are numbered by element in the order of the structure's list, and are given only where an element's atoms differ by 0.05 e or more.", "A Bader charge is not an oxidation state: in a salt it's usually smaller, and in an alloy it also counts how the atoms share the space.", "Our own script averages the atoms' charges, and gives any maximum of the density on a bond between two like atoms of a non-metal or metalloid to those atoms.", "Electrons between the atoms, as in an electride, count as an atom's unless the density has a maximum there.", "The values leave out spin–orbit coupling.", "The remaining notes are on the crystal's structure and ground state.", "r²SCAN can give a metal moments that are too large, or that the real one lacks, and can choose the wrong order.", "r²SCAN's large moments on Mn made several metals' volumes over 5% too large in our tests."], "values": {"mean_charges_e": {"Hf": 1.43, "Ti": 1.22, "Mn": -0.43}, "charges_of_unlike_sites_e": {"Mn1": -0.55, "Mn2": -0.36, "Mn3": -0.38, "Mn4": -0.46}, "mean_basin_volumes_Å3": {"Hf": 15.8, "Ti": 11.7, "Mn": 15.1}}, "structure": {"cell": {"a": 8.649, "b": 5.058, "c": 8.54, "beta": 110.79}, "sites": [["Hf", "2a", 0, 0, 0], ["Ti", "4i", 0.1277, 0, 0.4229], ["Mn", "2d", 0, 0.5, 0.5], ["Mn", "4i", 0.3341, 0, 0.0104], ["Mn", "4i", 0.4084, 0, 0.7348], ["Mn", "8j", 0.1737, 0.2469, 0.7426]], "relaxed_in": "r²SCAN", "starting_structure": "a calculated one from the Alexandria database"}, "ground_state": {"method": "r²SCAN", "program": "our DFT code", "energy_above_hull_meV_per_atom": 83, "magnetic_order": "antiferromagnetic"}, "notes_on_the_results": {"notes": ["The remaining notes are on the crystal's structure and ground state.", "The crystal's relaxation began in space group R-3m with 12 atoms in the primitive cell, and didn't keep that symmetry."]}, "run_times": {"this_property": ["Our DFT code, r²SCAN single point with Bader charges (24 atoms, 270 k-points, spin-polarised): 1.7 min on 16 vCPUs (AMD EPYC)."]}}